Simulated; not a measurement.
{"property": "hyperfine couplings of a paramagnetic defect, as ESR and ENDOR would see them", "host": "4H-SiC", "formula": "SiC", "defect": "Ga on a site of Si next to an interstitial H", "symbol": "Ga_Si–H_i", "charge": -1, "spin_S": "1/2", "lies_on": "the quasi-cubic site of Si", "method": "Every coupling is calculated by DFT, and not measured, in the plane-wave PAW program VASP 6.6.1 (a patched build), with the tensors as in Szász, Hornos, Marsman and Gali (Phys. Rev. B 88, 075202). Each is under its method's name: the screened hybrid HSE06; DD-PBE0, an unscreened hybrid with a share of 1/ε∞ = 0.151 of exact exchange (with ε∞ from r²SCAN in our DFT code); the meta-GGA r²SCAN; or the GGA PBEsol. With less exact exchange a trapped carrier tends to spread further. The cell has 160 sites, on r²SCAN's lattice from our DFT code, with the Γ point alone, a cutoff of 405 eV and the PAW files C, Ga_d_GW, H and Si_GW. The starting structure and the spin came from an earlier search over sites, shapes and spins, in r²SCAN and HSE06 in our DFT code. HSE06 relaxed it at that spin, aiming at forces under 0.05 eV/Å. Each method was then made self-consistent at that one structure and spin, from HSE06's orbitals. To show the one k-point's error, which is probably smaller in the hybrids, PBEsol was also run on a 2×2×2 Monkhorst–Pack mesh. The contact term includes VASP's perturbative term for the core's polarisation at C, which VASP finds with a GGA's potential in every method. It leaves out the frozen core's polarisation at Ga and Si. The calculation is scalar-relativistic, with no spin–orbit coupling, and so has no g shift and no orbital term. It has no vibrations either. Nuclear spins, moments and abundances are from EasySpin's table, after Stone (IAEA INDC(NDS)-0658 and 0650).", "lab_check": "For nuclei other than transition-metal guests' own, the method passed its check against 73 measured couplings of 45 centres: HSE06's median error in a coupling's size was 7%, with 65 within 30%. DD-PBE0's was 7%, r²SCAN's 10% and PBEsol's 19%. HSE06's median error in 16 measured quadrupole couplings' sizes was 8%, and 58 of 71 centres had the point group of their source's model. Signs weren't checked, and many of the measured values were read from abstracts or from others' tables. Another 8 measured centres have no finished calculation.", "known_error": "In tests in HSE06 on a few centres, the largest coupling of the atom with the most spin changed by up to 7% in a cell twice as large (5 centres, in SiC, AlN, Si₃N₄ and HfO₂), by up to 3% with a higher cutoff and finer grids (9 centres), and by under 1% when relaxed further (10). In the first two of those tests, weaker couplings changed by up to 11% and 6%. All of those were at the Γ point. For five more centres in smaller cells of InGaZnO₄, In₂O₃ and ZnO, three of them at a mean-value point, the higher cutoff and finer grids changed none by over 4%. In narrower gaps the spin reaches further, and the errors are larger: for Se⁺ in Si, in PBEsol, 512 sites on a mesh changed the nearest Si's coupling by about 20%, and a weaker one by over a factor of two. Each PAW file was tested on a few small radicals or free ions, against all-electron X2C in PySCF in the same functional, with the coupling's operator by our own code. Each isotope below has VASP's error in a for the worst test with s-like spin, and for the worst with pure p or d spin, whose a comes from polarisation alone, where there was such a test. Those errors are percentages of the all-electron HSE06 value, and a positive one lies on the side away from zero. With p or d spin, much of r²SCAN's and PBEsol's difference from HSE06 in a is this error in the core's treatment, so b and the atoms' spins compare the functionals more fairly. The field gradients weren't tested in that way. Quadrupole couplings of B, Zn, Ga, Ge and In may be somewhat off. Searching 61 defects again, with three times the random moves, found a lower state at 7 of their 183 stable charges (4%).", "definitions": "Couplings are for H = S·A·I, with the state's whole spin S, and include the sign of the isotope's magnetic moment. The isotropic part a is the contact term. The axial part b is half of the dipolar principal value of largest size, so an axial tensor has a + 2b along its axis and a − b across it. At g = 2, 28.0 MHz splits a line by 1 mT. Vzz is the electric field gradient's principal value of largest size, and η is |Vxx − Vyy|/|Vzz|. In the methods other than HSE06, b and Vzz are from the principal values whose axes lie nearest to HSE06's. An atom's spin is the net spin, in electrons, of all the space that is nearer to it than to any other atom, so a vacancy's is shared among its neighbours. The parts by angular momentum are those within its PAW sphere, which misses much of a diffuse orbital and can take in some of a neighbour's. Places are in Å from the defect's middle. They and the axes are in the Cartesian frame of the primitive cell below. A small v is a vacancy.", "notes": ["In the search this charge was never the lowest, at any Fermi level in the gap, so it would be seen only out of equilibrium, as after light or irradiation."], "structure_in_HSE06": {"in_words": "One Ga lies on a 4-fold site of Si, with 4 C at 1.99 to 2.01 Å and 1 H at 2.42 Å. One H lies between the sites, with 3 Si at 1.95 to 2.00 Å and 4 C at 2.07 to 2.30 Å. Those two atoms are 2.42 Å apart.", "atoms_as_element_x_y_z_spin": ["Ga -0.75 0.43 0.84 0.01", "H 0.75 -0.43 -0.84 0.49", "Si 0.81 1.31 -1.70 0.01", "Si -0.73 -1.36 -1.70 0.01", "C -0.74 0.43 2.83 0.00", "C -2.37 1.37 0.15 0.01", "Si 2.32 -1.34 -1.70 0.02", "C -0.75 -1.46 0.16 0.04", "C 0.89 1.37 0.17 0.04", "C 2.34 -1.35 0.21 0.03", "C -0.76 0.44 -2.34 0.04", "C 2.35 0.44 -2.36 0.03", "C 0.80 -2.26 -2.36 0.03", "Si 0.79 -2.25 0.82 0.00", "Si 2.35 0.44 0.82 0.00"]}, "spin_on_all_atoms_by_element": {"HSE06": {"C": 0.34, "Ga": 0.01, "H": 0.48, "Si": 0.16}, "DD-PBE0": {"C": 0.35, "Ga": 0.01, "H": 0.47, "Si": 0.17}, "r²SCAN": {"C": 0.36, "Ga": 0.01, "H": 0.47, "Si": 0.16}, "PBEsol": {"C": 0.37, "Ga": 0.01, "H": 0.42, "Si": 0.2}, "PBEsol on the mesh": {"C": 0.38, "Ga": 0.01, "H": 0.42, "Si": 0.2}}, "isotopes": {"¹H": {"I": "1/2", "γ/2π_MHz/T": 42.577, "natural_abundance_percent": 99.9885, "tests_on_radicals": {"with s-like spin": {"all_electron_a_in_HSE06_MHz": 1440, "VASP's_error_percent": {"HSE06": 0, "r²SCAN": 1, "PBEsol": 0}}}}, "⁶⁹Ga": {"I": "3/2", "γ/2π_MHz/T": 10.248, "Q_barn": 0.171, "natural_abundance_percent": 60.108, "tests_on_radicals": {"with s-like spin": {"all_electron_a_in_HSE06_MHz": 1783, "VASP's_error_percent": {"HSE06": -1, "r²SCAN": -3, "PBEsol": 0}}, "with pure p spin": {"all_electron_a_in_HSE06_MHz": -310, "VASP's_error_percent": {"HSE06": 22, "r²SCAN": 31, "PBEsol": 5}}, "VASP's_error_in_b_in_HSE06_percent": -2}}, "²⁹Si": {"I": "1/2", "γ/2π_MHz/T": -8.465, "natural_abundance_percent": 4.6832, "tests_on_radicals": {"with s-like spin": {"all_electron_a_in_HSE06_MHz": -416, "VASP's_error_percent": {"HSE06": 1, "r²SCAN": -5, "PBEsol": 2}}, "with pure p spin": {"all_electron_a_in_HSE06_MHz": -145, "VASP's_error_percent": {"HSE06": 3, "r²SCAN": -15, "PBEsol": 8}}, "VASP's_error_in_b_in_HSE06_percent": -1}}, "¹³C": {"I": "1/2", "γ/2π_MHz/T": 10.708, "natural_abundance_percent": 1.07, "tests_on_radicals": {"with s-like spin": {"all_electron_a_in_HSE06_MHz": 288, "VASP's_error_percent": {"HSE06": 1, "r²SCAN": 9, "PBEsol": 5}}, "with pure p spin": {"all_electron_a_in_HSE06_MHz": 83.2, "VASP's_error_percent": {"HSE06": 5, "r²SCAN": 40, "PBEsol": 19}}, "VASP's_error_in_b_in_HSE06_percent": 3}}}, "about_the_shells": "No symmetry was imposed on the runs. The approximate point group has those of the crystal's operations that keep the nearby atoms within 0.07 Å (0.2 Å in a flexible network, if its bonds match), and the main spins and their couplings within 15%, in HSE06 or on a mesh if one was run. Spins and tensors are averaged over it, since the supercell and its k-point often have less symmetry than the defect. Where they split like nuclei by more than that, the group found is too low. A shell is the nuclei of one element that lie about as far from the defect's middle and whose principal values match within about 5% of the largest, by symmetry or by chance. Its values are their mean, and its place, neighbours and axis are those of one of them. Only the defect's own atoms, those with the most spin and the most strongly coupled are given, and none that lies nearly as close to the defect's image in the next cell. The values are for one frozen structure, whose spin can be gathered on fewer atoms than ESR finds. A real centre that hops or tunnels between like distortions shows their average, and one on another of the host's sites may differ.", "approximate_point_group": "Cs", "shells": [{"nucleus": "¹H", "count": 1, "role": "the defect's own and the one with the most spin in HSE06", "place_Å": "0.75 -0.43 -0.84", "neighbours": "3 Si at 1.95 to 2.00 Å and 3 C at 2.07 to 2.11 Å", "spin_on_each_atom": {"HSE06": 0.485, "DD-PBE0": 0.466, "r²SCAN": 0.47, "PBEsol": 0.42, "PBEsol on the mesh": 0.418}, "spin_in_its_sphere_in_HSE06": {"s": 0.273, "p": 0.002}, "isotropic_a_MHz": {"HSE06": 1047, "DD-PBE0": 1007, "r²SCAN": 1053, "PBEsol": 878, "PBEsol on the mesh": 873}, "axial_b_MHz": {"HSE06": 0.68, "DD-PBE0": 0.63, "r²SCAN": 0.81, "PBEsol": 0.43, "PBEsol on the mesh": 0.34}, "principal_values_in_HSE06_MHz": [1048, 1047, 1046]}, {"nucleus": "⁶⁹Ga", "count": 1, "role": "the defect's own", "place_Å": "-0.75 0.43 0.84", "from_the_nearest_atom_with_the_most_spin_Å": 2.42, "neighbours": "4 C at 1.99 to 2.01 Å", "spin_on_each_atom": {"HSE06": 0.008, "DD-PBE0": 0.009, "r²SCAN": 0.008, "PBEsol": 0.01, "PBEsol on the mesh": 0.009}, "spin_in_its_sphere_in_HSE06": {"s": 0.004, "p": 0.005}, "isotropic_a_MHz": {"HSE06": 74.2, "DD-PBE0": 75.0, "r²SCAN": 76.7, "PBEsol": 76.6, "PBEsol on the mesh": 64.2}, "axial_b_MHz": {"HSE06": 3.78, "DD-PBE0": 3.93, "r²SCAN": 3.87, "PBEsol": 4.25, "PBEsol on the mesh": 4.27}, "principal_values_in_HSE06_MHz": [81.7, 70.5, 70.3], "axis_of_b_in_HSE06": "0.70 -0.40 -0.59", "quadrupole_coupling_eQVzz/h_MHz": {"HSE06": -3.55, "DD-PBE0": -3.55, "r²SCAN": -3.53, "PBEsol": -3.52, "PBEsol on the mesh": -3.53}, "η_in_HSE06": 0.48}, {"nucleus": "²⁹Si", "count": 2, "place_Å": "-2.28 -2.25 0.81", "from_the_nearest_atom_with_the_most_spin_Å": 3.9, "neighbours": "4 C at 1.85 to 1.90 Å", "spin_on_each_atom": {"HSE06": 0.019, "DD-PBE0": 0.019, "r²SCAN": 0.02, "PBEsol": 0.019, "PBEsol on the mesh": 0.019}, "spin_in_its_sphere_in_HSE06": {"s": 0.004, "p": 0.011, "d": 0.001}, "isotropic_a_MHz": {"HSE06": -32.8, "DD-PBE0": -32.5, "r²SCAN": -35.9, "PBEsol": -32.1, "PBEsol on the mesh": -33.3}, "axial_b_MHz": {"HSE06": -4.03, "DD-PBE0": -4.02, "r²SCAN": -4.16, "PBEsol": -3.84, "PBEsol on the mesh": -3.72}, "principal_values_in_HSE06_MHz": [-40.9, -28.9, -28.7], "axis_of_b_in_HSE06": "0.83 0.42 -0.37"}, {"nucleus": "¹³C", "count": 2, "place_Å": "-0.75 -1.46 0.16", "from_the_nearest_atom_with_the_most_spin_Å": 2.07, "neighbours": "3 Si at 1.85 to 1.87 Å, 1 Ga at 2.01 Å and 1 H at 2.07 Å", "spin_on_each_atom": {"HSE06": 0.045, "DD-PBE0": 0.045, "r²SCAN": 0.046, "PBEsol": 0.045, "PBEsol on the mesh": 0.045}, "spin_in_its_sphere_in_HSE06": {"s": 0.005, "p": 0.022}, "isotropic_a_MHz": {"HSE06": 29.3, "DD-PBE0": 27.8, "r²SCAN": 32.8, "PBEsol": 24.5, "PBEsol on the mesh": 25.0}, "core's_part_of_a_in_HSE06_MHz": -3.9, "axial_b_MHz": {"HSE06": 4.76, "DD-PBE0": 4.77, "r²SCAN": 5.02, "PBEsol": 4.61, "PBEsol on the mesh": 4.6}, "principal_values_in_HSE06_MHz": [38.8, 24.6, 24.5], "axis_of_b_in_HSE06": "-0.53 -0.56 0.63"}, {"nucleus": "²⁹Si", "count": 1, "place_Å": "3.88 -2.24 0.82", "from_the_nearest_atom_with_the_most_spin_Å": 3.97, "neighbours": "4 C at 1.88 to 1.89 Å", "spin_on_each_atom": {"HSE06": 0.016, "DD-PBE0": 0.016, "r²SCAN": 0.017, "PBEsol": 0.017, "PBEsol on the mesh": 0.016}, "spin_in_its_sphere_in_HSE06": {"s": 0.003, "p": 0.009, "d": 0.001}, "isotropic_a_MHz": {"HSE06": -29.3, "DD-PBE0": -29.5, "r²SCAN": -32.2, "PBEsol": -30.6, "PBEsol on the mesh": -27.4}, "axial_b_MHz": {"HSE06": -3.21, "DD-PBE0": -3.2, "r²SCAN": -3.27, "PBEsol": -3.11, "PBEsol on the mesh": -3.06}, "principal_values_in_HSE06_MHz": [-35.7, -26.2, -26.0], "axis_of_b_in_HSE06": "0.82 -0.47 0.32"}, {"nucleus": "²⁹Si", "count": 1, "place_Å": "2.32 -1.34 -1.70", "from_the_nearest_atom_with_the_most_spin_Å": 2.0, "neighbours": "4 C at 1.89 to 1.91 Å and 1 H at 2.00 Å", "spin_on_each_atom": {"HSE06": 0.015, "DD-PBE0": 0.016, "r²SCAN": 0.014, "PBEsol": 0.02, "PBEsol on the mesh": 0.018}, "spin_in_its_sphere_in_HSE06": {"s": 0.004, "p": -0.004, "d": 0.012}, "isotropic_a_MHz": {"PBEsol": -43.7, "PBEsol on the mesh": -33.5}, "axial_b_MHz": {"HSE06": 0.54, "DD-PBE0": 0.41, "r²SCAN": 0.87, "PBEsol": 0.17, "PBEsol on the mesh": 0.16}, "principal_values_in_HSE06_MHz": [-34.9, -34.4, -33.1], "axis_of_b_in_HSE06": "0.66 -0.38 -0.65"}, {"nucleus": "²⁹Si", "count": 2, "place_Å": "-0.73 -1.36 -1.70", "from_the_nearest_atom_with_the_most_spin_Å": 1.95, "neighbours": "4 C at 1.87 to 1.91 Å and 1 H at 1.95 Å", "spin_on_each_atom": {"HSE06": 0.014, "DD-PBE0": 0.015, "r²SCAN": 0.012, "PBEsol": 0.019, "PBEsol on the mesh": 0.018}, "spin_in_its_sphere_in_HSE06": {"s": 0.004, "p": -0.005, "d": 0.013}, "isotropic_a_MHz": {"HSE06": -29.8, "DD-PBE0": -32.0, "r²SCAN": -30.6, "PBEsol": -36.6, "PBEsol on the mesh": -36.4}, "axial_b_MHz": {"HSE06": 0.59, "DD-PBE0": 0.44, "r²SCAN": 0.94, "PBEsol": -0.28, "PBEsol on the mesh": -0.29}, "principal_values_in_HSE06_MHz": [-30.6, -30.2, -28.6], "axis_of_b_in_HSE06": "0.66 0.45 0.60"}, {"nucleus": "¹³C", "count": 1, "place_Å": "-0.76 0.44 -2.34", "from_the_nearest_atom_with_the_most_spin_Å": 2.3, "neighbours": "4 Si at 1.88 to 1.91 Å", "spin_on_each_atom": {"HSE06": 0.037, "DD-PBE0": 0.037, "r²SCAN": 0.039, "PBEsol": 0.037, "PBEsol on the mesh": 0.037}, "spin_in_its_sphere_in_HSE06": {"s": 0.003, "p": 0.019}, "isotropic_a_MHz": {"HSE06": 18.9, "DD-PBE0": 18.2, "r²SCAN": 22.0, "PBEsol": 17.6, "PBEsol on the mesh": 14.9}, "core's_part_of_a_in_HSE06_MHz": -3.52, "axial_b_MHz": {"HSE06": 4.21, "DD-PBE0": 4.13, "r²SCAN": 4.45, "PBEsol": 3.84, "PBEsol on the mesh": 3.89}, "principal_values_in_HSE06_MHz": [27.3, 14.8, 14.5], "axis_of_b_in_HSE06": "0.68 -0.39 0.62"}], "agreement_between_methods": {"about": "Each is against HSE06. The overlap is 1 − Σ|s − s′|/Σ(|s| + |s′|) over all atoms, and is 1 where their spins are the same. The counts and the mean are over the shells above that have a principal value of 5 MHz or more in HSE06, and the mean is of the changes' sizes, in the principal value whose axis lies nearest to that of HSE06's largest.", "DD-PBE0": {"overlap_of_the_atoms'_spins": 0.98, "shells_with_the_same_sign_of_a": "8 of 8", "same_strongest_shell": true, "mean_change_in_the_largest_principal_value_percent": 3}, "r²SCAN": {"overlap_of_the_atoms'_spins": 0.98, "shells_with_the_same_sign_of_a": "8 of 8", "same_strongest_shell": true, "mean_change_in_the_largest_principal_value_percent": 6}, "PBEsol": {"overlap_of_the_atoms'_spins": 0.93, "shells_with_the_same_sign_of_a": "8 of 8", "same_strongest_shell": true, "mean_change_in_the_largest_principal_value_percent": 12}}, "host_crystal": {"space_group": "P6_3mc", "primitive_cell_Å": ["3.0779 0.0000 0.0000", "-1.5390 2.6655 0.0000", "0.0000 0.0000 10.0772"], "supercell_matrix": [[0, 4, 0], [2, -1, -1], [-5, -2, 0]], "nearest_image_Å": 12.3}, "run_times": ["a rough start in PBEsol or PBEsol+U, an HSE06 relaxation, and the couplings in HSE06 and then in the three other methods, and in PBEsol on a mesh, in VASP (161 atoms): 2,095 s on 16 vCPUs (Intel Xeon)."]}